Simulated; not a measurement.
{"formula": "Cs2Hg2UBr6", "space_group": "C2/m", "property": "orbital make-up of the electronic states", "method": {"name": "r²SCAN+rVV10, with Löwdin's projections of the states", "program": "our DFT code", "known_error": "In our tests on 61 crystals, our DFT code and VASP agreed within 0.05 eV on a centre and 1 point on a share nine times in ten, but another choice of orbitals often changes a share by 10 to 60% of itself, and typically moves a centre by 0.1 eV, or by 0.3 for an early metal's d and 0.7 for a metal's p."}, "notes": ["Our DFT code projects the states on free atoms' orbitals, made orthogonal by Löwdin's method, and our own script averages over energy, so counts and shares are approximate.", "A shell's centre is the mean energy of the middle 80% of its filled states, over all its element's atoms, and its marks are the means around their 10% and 90% points. Its count includes its share of the bonds, so a formally empty shell has one too.", "Energies are from the valence-band top, and states are counted down to −12 eV, or −17 for Cs 5p, Hg 5d, U 6d and Br 4p. A shell may have gaps between its marks, so its centre is a mean and needn't be a level. Weight in a distant band can pull a mark far out, and the centre too.", "In reality the 5f states of U are much changed by spin–orbit coupling and by correlation, which are left out, so their figures are only a rough guide.", "The shares of the highest filled and the lowest empty state are means over any states that are degenerate with them. Those within 0.3 eV can differ, since a flatter band nearby can outweigh that state.", "The rest of the states lies in shells that aren't named, such as most elements' outer s, or in no orbital, as between the atoms. Most metals' empty p shells aren't projected on, so their neighbours' counts and shares take in part of that weight.", "The empty d shell of Cs isn't projected on, so the other atoms' shares take in part of that weight.", "The d shell of U is wide enough to take in part of the neighbours' states, so its weight in the filled states can be too high.", "These states are calculated without spin–orbit coupling, which would split Br 4p, Cs 5p and Hg 5d.", "The remaining notes are on the crystal's structure and ground state.", "A partly filled 5f shell has several states in r²SCAN, and a calculation can end in one that is up to 0.1 eV per atom above the lowest, with another gap and another ranking of the magnetic orders.", "The ground state's moments on uranium are the spins alone, without the orbital moments that spin–orbit coupling brings. The real moments on uranium, and their order, may be quite different, or they may vanish.", "r²SCAN puts the filled 5f levels of uranium too high and the empty ones too low, so the real gap may be much wider than r²SCAN's, as it was by 1.5 to 2 eV in our tests of three dioxides.", "With spin–orbit coupling a gap in r²SCAN+rVV10 is usually too narrow, so it needn't be nearer the real one than the gap without.", "r²SCAN+rVV10 can choose the wrong magnetic order, or give one to a crystal that really has none."], "caution": "The crystal's structure or ground state is in some doubt; see the notes after the results.", "structure": {"cell": {"a": 8.663, "b": 16.206, "c": 7.023, "beta": 120.89}, "sites": [["Cs", "4g", 0, 0.3254, 0], ["Hg", "4h", 0, 0.196, 0.5], ["U", "2a", 0, 0, 0], ["Br", "4i", 0.1922, 0, 0.7804], ["Br", "8j", 0.2391, 0.1218, 0.2717]], "relaxed_in": "r²SCAN+rVV10", "starting_structure": "a calculated one from the Alexandria database"}, "values": {"filled_shells": {"Cs 5p": {"electrons_per_atom": 6.0, "centre_eV": -8.18, "lower_mark_eV": -8.3, "upper_mark_eV": -8.1}, "Hg 5d": {"electrons_per_atom": 10.0, "centre_eV": -5.12, "lower_mark_eV": -5.2, "upper_mark_eV": -5.1}, "U 6d": {"electrons_per_atom": 2.2, "centre_eV": null, "lower_mark_eV": null, "upper_mark_eV": -2.5}, "U 5f": {"electrons_per_atom": 2.9, "centre_eV": -0.75, "lower_mark_eV": -2.5, "upper_mark_eV": 0.0}, "Br 4p": {"electrons_per_atom": 5.4, "centre_eV": -2.59, "lower_mark_eV": -3.7, "upper_mark_eV": -1.6}}, "shares_within_0.3_eV_of_the_valence_band_top_percent": {"U 5f": 87, "Br 4p": 11, "the rest": 2}, "shares_within_0.3_eV_of_the_conduction_band_bottom_percent": {"U 5f": 84, "Br 4p": 14, "the rest": 3}, "shares_of_the_highest_filled_state_percent": {"U 5f": 84, "Br 4p": 13, "the rest": 2}, "shares_of_the_lowest_empty_state_percent": {"U 5f": 86, "Br 4p": 11, "the rest": 2}, "other_spins_edge_below_the_valence_band_top_eV": 0.57, "other_spins_edge_above_the_conduction_band_bottom_eV": 0.85, "top_and_bottom_have_opposite_spins": false}, "ground_state": {"method": "r²SCAN+rVV10", "program": "our DFT code", "energy_above_hull_meV_per_atom": 131, "magnetic_order": "ferromagnetic", "kind_of_order_is_decided_in_this_method": false}, "notes_on_the_results": {"notes": ["Part of U 6d lies far down, among the s bands, which pull its lower mark down to −14.8 eV, and can pull its centre too, which comes out at −4.93 eV, so neither is given as a value.", "The highest energy at which Cs 5p holds most of the states is −8.11 eV, and the next band begins 2.85 eV above that.", "The remaining notes are on the crystal's structure and ground state.", "The crystal's relaxation moved far from the starting structure.", "The crystal's strongest bonds, judged by their lengths, formed layers before its relaxation, and now form a three-dimensional network.", "The magnetic order is undecided, since the lowest states are too close to rank with confidence. The spins lie 7.0 Å or more apart and hardly couple, so they would be paramagnetic at all but the lowest temperatures."]}, "run_times": {"this_property": ["Our DFT code, r²SCAN+rVV10 single point with density of states (11 atoms, 4×4×4 k-mesh, 9×9×9 k-mesh for the density of states, spin-polarised): 3.8 min on 16 vCPUs (Intel Xeon)."]}}